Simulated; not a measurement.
{"formula": "Ca2PtGeSi2", "space_group": "Fmmm", "property": "orbital make-up of the electronic states", "method": {"name": "r²SCAN, with Löwdin's projections of the states", "program": "our DFT code", "known_error": "In our tests on 61 crystals, our DFT code and VASP agreed within 0.05 eV on a centre and 1 point on a share nine times in ten, but another choice of orbitals often changes a share by 10 to 60% of itself, and typically moves a centre by 0.1 eV, or by 0.3 for an early metal's d and 0.7 for a metal's p."}, "notes": ["Our DFT code projects the states on free atoms' orbitals, made orthogonal by Löwdin's method, and our own script averages over energy, so counts and shares are approximate.", "A shell's centre is the mean energy of the middle 80% of its filled states, over all its element's atoms, and its marks are the means around their 10% and 90% points. Its count includes its share of the bonds, so a formally empty shell has one too.", "Energies are from the Fermi level, and states are counted down to −12 eV, or −17 for Ge 4s, Ge 4p and Si 3p. A shell may have gaps between its marks, so its centre is a mean and needn't be a level. Weight in a distant band can pull a mark far out, and the centre too.", "Densities of states are of both spins, and are converged to about 5%, except beside narrow peaks and in dips. Those at the Fermi level are averaged over about 0.1 eV, so beside a steep edge they take in its tail.", "The rest of the states lies in shells that aren't named, such as most elements' outer s, or in no orbital, as between the atoms. Most metals' empty p shells aren't projected on, so their neighbours' counts and shares take in part of that weight.", "The empty d shell of Ca is projected on for the shares, and not for the counts.", "The d shell of Ca is wide enough to take in part of the neighbours' states, so its weight at the Fermi level can be too high.", "These states are calculated without spin–orbit coupling, which would split Pt 5d."], "structure": {"cell": {"a": 8.228, "b": 8.655, "c": 14.285}, "sites": [["Ca", "8f", 0.25, 0.25, 0.25], ["Ca", "8h", 0, 0.2457, 0], ["Pt", "8i", 0, 0, 0.1638], ["Ge", "8i", 0, 0, 0.3353], ["Si", "16n", 0.2457, 0, 0.082]], "relaxed_in": "r²SCAN", "starting_structure": "a calculated one from the Open Quantum Materials Database"}, "values": {"filled_shells": {"Pt 5d": {"electrons_per_atom": 9.2, "centre_eV": -3.52, "lower_mark_eV": -5.2, "upper_mark_eV": -1.7}, "Ge 4s": {"electrons_per_atom": 1.5, "centre_eV": -8.88, "lower_mark_eV": -10.9, "upper_mark_eV": -3.0}, "Ge 4p": {"electrons_per_atom": 3.4, "centre_eV": -2.97, "lower_mark_eV": -6.8, "upper_mark_eV": -0.6}, "Si 3p": {"electrons_per_atom": 3.3, "centre_eV": -3.07, "lower_mark_eV": -7.1, "upper_mark_eV": -0.6}}, "states_at_the_fermi_level_per_eV_per_atom": 0.32, "mean_states_per_eV_per_atom_in_ranges_from_the_fermi_level": {"−1.5 to 0 eV": 0.49, "−0.3 to 0 eV": 0.42, "0 to 0.3 eV": 0.3, "0 to 1.5 eV": 0.25}, "shares_at_the_fermi_level_percent": {"Si 3p": 33, "Ca 3d": 25, "Ge 4p": 20, "Pt 5d": 11, "the rest": 10}, "states_at_the_fermi_level_per_eV_per_atom_of_its_element": {"Ca 3d": 0.25, "Pt 5d": 0.21, "Ge 4s": 0.007, "Ge 4p": 0.38, "Si 3p": 0.32}}, "ground_state": {"method": "r²SCAN", "program": "our DFT code", "energy_above_hull_meV_per_atom": 9, "magnetic_order": "none"}, "notes_on_the_results": {"notes": ["Within 1.5 eV of the Fermi level the density of states, per eV and atom and averaged over about 0.1 eV, is highest (0.65) at −1.30 eV. It stays above half of that from −2.43 to −0.03 eV, which reaches beyond those 1.5 eV. Within 1.5 eV of the Fermi level it is lowest (0.12) at +0.70 eV."]}, "run_times": {"this_property": ["Our DFT code, r²SCAN single point with density of states, 2 runs (12 atoms, 7×7×7 k-mesh, 12×12×12 k-mesh for the density of states): 35 s each on 16 vCPUs (AMD EPYC).", "Of these, the runs added for the analysis of the shells (methods run: r²SCAN) used 9.3 vCPU-minutes.", "Of these, the runs added for the analysis of the Fermi level (methods run: r²SCAN) used 9.3 vCPU-minutes.", "A calculation may also rest on runs that weren't added for it."]}}